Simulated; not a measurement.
{"formula": "Y3Co2In", "space_group": "P4/mmm", "property": "magnetic moments under pressure", "method": {"name": "r²SCAN, from cells of slightly less and more volume with the shape and atoms relaxed, at 0 K", "program": "dft", "known_error": "In our tests of r²SCAN on three strongly magnetic metals, the net moment's fall with pressure was within 12% of the measured one in two of them, but three times too small in YFe₂, and in 29 crystals whose d ln m/d ln V was 1 or more, another meta-GGA found no magnetic order in half, and typically differed by a factor of two in the rest."}, "notes": ["The remaining notes are on the crystal's structure and ground state.", "r²SCAN puts the magnetic metals Cr, Fe and Co too low in energy beside many of their compounds, so one that has been made can seem unstable, most of all where that element is among its competing phases.", "r²SCAN can give a metal moments that are too large, or that the real one lacks, and can choose the wrong order."], "structure": {"cell": {"a": 3.465, "c": 10.997}, "sites": [["Y", "1a", 0, 0, 0], ["Y", "2g", 0, 0, 0.3025], ["Co", "2h", 0.5, 0.5, 0.1587], ["In", "1d", 0.5, 0.5, 0.5]], "relaxed_in": "r²SCAN", "starting_structure": "a guess, made by putting other elements into a known structure and scaling its cell"}, "values": {"log_moment_slope_with_log_volume": 0.93, "hydrostatic_bulk_modulus_GPa": 69.1}, "ground_state": {"method": "r²SCAN", "program": "dft", "energy_above_hull_meV_per_atom": 36, "magnetic_order": "ferromagnetic"}, "notes_on_the_results": {"notes": ["With 2% less and more volume (steps of 0.02 in ln V), and the shape and atoms relaxed, in the same magnetic order, the pressure changes by +1.44 and −1.33 GPa, which is a bulk modulus of 69.1 GPa. Each 1% of volume changes a by 0.35% and c by 0.31%.", "The integral of the spin density's size, which is 0.84 μB per atom, changes by −1.91% when squeezed and by +1.82% when stretched, so d ln m/d ln V is 0.93. The net moment changes by −0.024 and +0.025 μB per formula unit."]}, "run_times": {"this_property": ["r²SCAN relaxation in a fixed cell, 5 runs (6 atoms, 726 k-points, spin-polarised): from 9 s (1 step) to 32 s (3 steps) on 16 vCPUs, summing to 78 s."]}}